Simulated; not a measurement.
{"formula": "CoP3", "space_group": "Im-3", "property": "relaxed structure and ground state", "method": {"name": "BLYP", "program": "dft", "in_general": "The crystal is relaxed with density functional theory in a plane-wave PAW code, using BLYP, a GGA functional, with spin. DFT starts from a learned potential's guess (PET-MAD or PET-OMat) where that lies near the starting structure, and from the starting structure too where the guess goes far. A few collinear magnetic orders are tried wherever a moment survives, and the relaxation keeps the starting symmetry unless such an order lowers it. All this is at 0 K, for perfectly ordered crystals, without zero-point energy, spin–orbit coupling, a Hubbard U or long-range dispersion forces."}, "structure": {"cell": {"a": 7.882}, "sites": [["Co", "8c", 0.25, 0.25, 0.25], ["P", "24g", 0, 0.1445, 0.3479]], "relaxed_in": "BLYP", "starting_structure": "a measured one from the Crystallography Open Database", "before_relaxation": {"space_group": "Im-3", "cell": {"a": 7.711}, "sites": [["Co", "8c", 0.25, 0.25, 0.25], ["P", "24g", 0, 0.1451, 0.349]]}}, "values": {"volume_Å3_per_atom": 15.3, "density_g_per_cm3": 4.12, "formation_energy_eV_per_atom": -0.383, "band_gap_eV": 0.0, "magnetic_order": "none"}, "measured": ["Measured at an unlisted temperature: a = 7.711 Å (Jeitschko et al., Zeitschrift für anorganische und allgemeine Chemie 626, 1112, 2000; COD 1526482). The relaxed volume is 6.8% larger. In the measured cell, the relaxed fractional coordinates put every atom within 0.01 Å of its measured place."], "notes_on_the_results": {"notes": ["Relaxed CoP₃: space group Im-3, 16 atoms in the primitive cell, 15.30 Å³ per atom, 4.12 g/cm³", "Neighbours: Co has 6 P at 2.27 Å [CoP₆ octahedron, angles 84 to 96°]. P has 2 Co at 2.27 Å and 2 P at 2.28 and 2.40 Å. The shortest Co–Co distance is 3.94 Å.", "Formation energy: −0.383 eV per atom, from ferromagnetic hcp Co (space group P6_3/mmc) and black P (space group Cmce; measured enthalpies start from red P or else from white P, which lies higher).", "Magnetism: no moments. No lower state came from starting with parallel spins.", "Band gap (BLYP): none, as the valence and conduction bands overlap, by at least 0.11 eV. The density of states at the Fermi level, averaged over about 0.1 eV, is 0.03 per eV per atom."]}, "run_times": {"this_calculation": ["BLYP single point, 5 runs (16 atoms): from 3 s (5×5×5 k-mesh, light settings) to 13 s (5×5×5 k-mesh, spin-polarised, light settings) on 4 vCPUs, summing to 37 s.", "BLYP relaxation (16 atoms, 6×6×6 k-mesh, 6 steps): 20 s on 4 vCPUs (AMD EPYC).", "BLYP single point with band energies, 2 runs (16 atoms, 6×6×6 k-mesh): 5 s (bands at 17 k-points) and 9 s (bands at 57 k-points) on 4 vCPUs (AMD EPYC).", "BLYP single point with band energies (16 atoms, 6×6×6 k-mesh, bands at 166 k-points): 8 s on 16 vCPUs (AMD EPYC).", "Together these used 6.9 vCPU-minutes."]}}